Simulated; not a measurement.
{"formula": "TiNbO4", "space_group": "P-1", "property": "magnetic ordering temperature, exchange couplings and magnons", "method": {"name": "r²SCAN+U (U = 1.4 eV on Ti) fit to collinear orders' energies, with a classical Monte Carlo", "program": "The DFT code and UppASD 6.0.2", "known_error": "On oxides and fluorides with a U it was mostly too low, and came within a quarter of the measured ordering temperature for 7 of 9 in our first test but only 1 of 11 in a second, where it gave 0.1 to 2 times the measured one, and it was far too high for a ferromagnetic iodide."}, "notes": ["The couplings are from the energies of collinear orders, with the relaxed crystal held. 21 runs were made, in cells of up to 48 atoms. The k-meshes have 18 to 36 points.", "The magnons are from linear spin-wave theory without anisotropy.", "The Curie–Weiss temperature is much rougher than an ordering temperature, and can have the wrong sign where couplings compete.", "A coupling's neighbours are the number of such pairs that an atom of its first site has, on average.", "With the same couplings, quantum spins S would have mean-field and Curie–Weiss temperatures (S + 1)/S times as large as these classical ones.", "With a U the couplings and magnons may still be too strong. Classical spins order too low, which can hide that in the temperature.", "The remaining notes are on the crystal's structure and ground state.", "r²SCAN+U can choose the wrong magnetic order, or give one to a crystal that really has none.", "A U can give moments to a compound with one d electron that really has none, as it does the metal SrVO₃, and VO₂, whose ions really pair.", "With a U, an order of the d orbitals can distort a crystal far more than it really does."], "structure": {"cell": {"a": 4.728, "b": 5.08, "c": 5.64, "alpha": 90.3, "beta": 91.18, "gamma": 90.65}, "sites": [["Ti", "2i", 0.0054, 0.2543, 0.1648], ["Nb", "2i", 0.4938, 0.2461, 0.6804], ["O", "2i", 0.228, 0.9049, 0.1162], ["O", "2i", 0.2383, 0.4125, 0.88], ["O", "2i", 0.2772, 0.4227, 0.3838], ["O", "2i", 0.2809, 0.9257, 0.6139]], "relaxed_in": "r²SCAN+U (U = 1.4 eV on Ti)", "starting_structure": "a calculated one from the Alexandria database"}, "values": {"neel_temperature_K": 9.5, "mean_field_temperature_K": 77, "curie_weiss_temperature_K": -62, "model_keeps_the_order": true, "magnon_bandwidth_meV": 25, "fastest_magnon_speed_km_per_s": 9.6, "slowest_magnon_speed_km_per_s": 2.3, "mean_spins_with_what_they_induce_μB": {"Ti": 1.0}, "chief_couplings": [{"pair": "Ti–Ti", "distance_Å": 3.12, "neighbours": 1, "spins": "opposed", "J_meV": -17.9}, {"pair": "Ti–Ti", "distance_Å": 3.17, "neighbours": 1, "spins": "opposed", "J_meV": -0.8}, {"pair": "Ti–Ti", "distance_Å": 4.52, "neighbours": 1, "spins": "parallel", "J_meV": 0.12}, {"pair": "Ti–Ti", "distance_Å": 4.59, "neighbours": 1, "spins": "parallel", "J_meV": 0.4}, {"pair": "Ti–Ti", "distance_Å": 4.73, "neighbours": 2, "spins": "parallel", "J_meV": 0.1}, {"pair": "Ti–Ti", "distance_Å": 5.08, "neighbours": 2, "spins": "parallel", "J_meV": 0.27}, {"pair": "Ti–Ti", "distance_Å": 5.64, "neighbours": 2, "spins": "opposed", "J_meV": 0.08}, {"pair": "Ti–Ti", "distance_Å": 5.64, "neighbours": 1, "spins": "opposed", "J_meV": 0.04}, {"pair": "Ti–Ti", "distance_Å": 5.68, "neighbours": 1, "spins": "opposed", "J_meV": 0.6}, {"pair": "Ti–Ti", "distance_Å": 6.43, "neighbours": 1, "spins": "parallel", "J_meV": 0.14}, {"pair": "Ti–Ti", "distance_Å": 6.52, "neighbours": 1, "spins": "parallel", "J_meV": 0.19}, {"pair": "Ti–Ti", "distance_Å": 6.9, "neighbours": 2, "spins": "parallel", "J_meV": 0.21}]}, "ground_state": {"method": "r²SCAN+U", "program": "dft", "energy_above_hull_meV_per_atom": 0, "magnetic_order": "antiferromagnetic"}, "notes_on_the_results": {"notes": ["They are fitted to E = −Σ J e·e over pairs of unit vectors, so a positive J favours parallel spins. There are 13 couplings, out to 7.3 Å, which take in those of longer bonds. Of the couplings, 1 is too small to tell from none, and taken as none. The fit has no separate term for 5 bonds within that reach, the shortest at 5.70 Å, so their couplings are either missing or taken in by others. The fit misses the energies by 0.03 meV per spin, where those energies span 20 meV per spin.", "All of one atom's couplings add up to: Ti +20.0 meV. In such a sum each counts as positive where it favours this order. In the model, parallel spins lie 18 meV per spin above this order, with the structure held.", "In the model this order is stable against every small turn, so no spiral, canting or other order lies lower.", "The remaining notes are on the crystal's structure and ground state.", "The crystal's relaxation began in space group P2/c with 12 atoms in the primitive cell, and didn't keep that symmetry."]}, "run_times": {"this_property": ["r²SCAN+U single point, 21 runs (spin-polarised): from 12 s (24 atoms, 36 k-points) to 37 s (48 atoms, 18 k-points) on 16 vCPUs (AMD EPYC), summing to 9.4 min.", "UppASD, classical Heisenberg Monte Carlo temperature scan with the model's ground state and spin waves (4 spins and 32 couplings per cell, supercells of some thousands of spins): 14 s on 16 vCPUs (Intel Xeon).", "Together these used 2.6 vCPU-hours."]}}